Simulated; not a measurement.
{"molecule": "CaO", "what": "The cross section and rate for the ionisation of calcium monoxide by electrons, with its polarisability, in the gas", "formula": "CaO", "about": "Each species is calculated as one molecule in vacuum, in its lowest form found. Molecules are chosen to fill series, and some have never been made.", "series": ["The ions of MO, in the gas"], "method": {"structure": "The lowest form found of the neutral, a singlet, from starts that the learned potential OrbMol-v2 proposed. It was relaxed in ωB97X-D3(BJ), in PySCF.", "cross_section": "The binary-encounter-Bethe (BEB) model of Kim and Rudd (Phys. Rev. A 50, 3954), a formula with no fitted constant, on the binding and kinetic energies of Hartree–Fock orbitals from PySCF 2.15.1. Those are in def2-TZVP. The level with the largest share (96%) of the orbital that ωB97X-D3(BJ)'s ion lacks is moved to ωB97M-V's vertical ionisation energy, as is any that lies above that, and the others keep Hartree–Fock's energies, which are often too deep. The rates depend strongly on those levels, so they're rougher than the peak. It's the total over all the ions that a collision gives, but leaves out excitation followed by autoionisation. Orbitals of like energies are listed together. Atoms beyond Ne have that basis uncontracted, and SBKJC core potentials, after Huo and Kim (Chem. Phys. Lett. 319, 576). Ionisation from those cores is left out.", "on_G₀W₀'s_levels": "The same sum, on ωB97X-D3(BJ)'s orbitals in that basis, with their binding energies from PySCF's G₀W₀ (density-fitted, by analytic continuation), and with no level moved. Each estimates a band of the photoelectron spectrum, without spin–orbit coupling, though beyond about 20 eV a real band often breaks up into satellites. Levels that DFT puts deeper than 40 eV only keep DFT's energies, and are marked so. A level's make-up is Löwdin's, in the free atoms' orbitals.", "dipole_and_polarisability": "ωB97M-V without its VV10 term, in PySCF, with all electrons in x2c-TZVPPall and diffuse functions. The polarisability is the electronic part alone, from the dipole in small static fields."}, "checks_against_measurements": ["On 13 measured peak cross sections of main-group molecules (etchants, CO2 and halides of Si, Ga, Ge and Sn), BEB on Hartree–Fock's levels is off by a mean of 1.54 Å² (20.6%), and it misses the limits that were set beforehand (20% in values, 50% in their differences, and 85% of those with the right sign). Its mean signed error is -9.8%, and its largest is 3.71 Å². Its differences between related molecules are 38% off, and 10 of the 11 that are clearly not zero have the right sign. On those 13, BEB on G₀W₀'s levels is off by 22.7%, and misses the limits too. On 7 more (alcohols, oxides of nitrogen and C2H2), which are too few to judge, the two are off by 12.5% and 20.6%, or 16.1% and 19.5% with a rough value for SiMe4.", "The rates, and the cross sections away from the peak, aren't checked.", "On 240 measured photoelectron bands up to 20 eV, of 50 small closed-shell molecules with no metal (matched in order), G₀W₀ is off by a mean of 0.24 eV (1.6%) and at most 1.0 eV, which passes the limit of 3% that was set beforehand. On 58 measured first bands of closed shells, many with heavy atoms, G₀W₀ is off by a mean of 0.15 eV (1.3%) and at most 0.5 eV, which passes the limit of 3% that was set beforehand. Radicals' aren't checked.", "On 16 measured polarisabilities (of hydrides, halides, three metallocenes and OsO4), ωB97M-V is off by a mean of 0.31 Å³ (3.6%), which passes the limit of 6% that was set beforehand, as do its trends. It had no case like this one, so this counts as unchecked."], "vertical_ionisation_energy_eV": {"ωB97M-V": 6.74, "PBE0-D3(BJ)": 6.82, "r²SCAN-D4": 6.91, "B2GP-PLYP-D3(BJ)": 6.92, "CCSD(T)": 6.88}, "Hartree–Fock_orbitals_[binding_eV,kinetic_eV,electrons]": [[7.2, 49.2, 4], [7.6, 58.8, 2, "moved to the ionisation energy"], [26.9, 78.2, 2], [553.3, 794.6, 2]], "BEB_cross_section_Å²": {"8 eV": 0.598, "10 eV": 1.89, "12 eV": 3.01, "15 eV": 4.33, "20 eV": 5.8, "30 eV": 7.28, "50 eV": 8.12, "70 eV": 8.02, "100 eV": 7.45, "200 eV": 5.64, "500 eV": 3.21, "1000 eV": 1.91}, "its_peak": {"eV": 55, "Å²": 8.14}, "BEB_rate_coefficient_for_Maxwellian_electrons_m³_per_s": {"kT = 2 eV": {"value": 1.9e-15, "with_the_methods'_highest_and_lowest_ionisation_energies": [1.8e-15, 1.9e-15]}, "kT = 3 eV": {"value": 8e-15, "with_the_methods'_highest_and_lowest_ionisation_energies": [7.7e-15, 8e-15]}, "kT = 5 eV": {"value": 2.9e-14, "with_the_methods'_highest_and_lowest_ionisation_energies": [2.9e-14, 2.9e-14]}, "kT = 10 eV": {"value": 9.2e-14, "with_the_methods'_highest_and_lowest_ionisation_energies": [9e-14, 9.2e-14]}}, "on_G₀W₀'s_levels": {"G₀W₀_levels_[binding_eV,kinetic_eV,electrons,make-up]": [[6.3, 58.6, 2, "82% O 2p"], [6.6, 51.5, 4, "92% O 2p"], [21.9, 80.1, 2, "96% O 2s"], [517.6, 793.8, 2, "100% O 1s", "DFT's"]], "BEB_cross_section_Å²": {"8 eV": 1.12, "10 eV": 2.58, "12 eV": 3.8, "15 eV": 5.19, "20 eV": 6.72, "30 eV": 8.32, "50 eV": 9.15, "70 eV": 8.98, "100 eV": 8.32, "200 eV": 6.27, "500 eV": 3.56, "1000 eV": 2.12}, "its_peak": {"eV": 53, "Å²": 9.16}, "BEB_rate_coefficient_for_Maxwellian_electrons_m³_per_s": {"kT = 2 eV": 2.7e-15, "kT = 3 eV": 1.1e-14, "kT = 5 eV": 3.6e-14, "kT = 10 eV": 1.1e-13}, "agreement": "Its first level, at 6.34 eV, is 6% below ωB97M-V's vertical ionisation energy. Its peak is 13% above that on Hartree–Fock's levels, and its rate at kT = 3 eV is 32% above theirs."}, "in_ωB97M-V": {"dipole_moment_D": 9.67, "mean_polarisability_Å³": 6.42}, "atoms_in_ωB97X-D3(BJ)_Å": "Ca 0.000 0.000 0.000; O -1.133 -1.388 -0.213", "run_times": ["ωB97X-D3(BJ) relaxations of a neutral species, with its vibrations, and its single points in four functionals and with spin–orbit coupling, and its ions at that structure, its Hartree–Fock orbitals and its dipole in small fields, in PySCF (2 atoms): 42 s on 4 vCPUs (AMD EPYC).", "ωB97X-D3(BJ) single points of a neutral and its cation, with the neutral's Hartree–Fock orbitals and G0W0 levels, in PySCF (2 atoms): 15 s on 4 vCPUs (AMD EPYC)."]}